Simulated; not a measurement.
{"property": "hyperfine couplings of a paramagnetic defect, as ESR and ENDOR would see them", "host": "zinc-blende InP", "formula": "InP", "defect": "Si on a site of P", "symbol": "Si_P", "charge": 0, "spin_S": "1/2", "method": "Every coupling is calculated by DFT, and not measured, in the plane-wave PAW program VASP 6.6.1 (a patched build), with the tensors as in Szász, Hornos, Marsman and Gali (Phys. Rev. B 88, 075202). Each is under its method's name: the screened hybrid HSE06; DD-PBE0, an unscreened hybrid with a share of 1/ε∞ = 0.103 of exact exchange (with ε∞ from r²SCAN in our DFT code); the meta-GGA r²SCAN; or the GGA PBEsol. With less exact exchange a trapped carrier tends to spread further. The cell has 216 sites, on r²SCAN's lattice from our DFT code, with one mean-value k-point, a cutoff of 280 eV and the PAW files In, P_GW and Si_GW. The starting structure and the spin came from an earlier search over sites, shapes and spins, in r²SCAN and HSE06 in our DFT code. HSE06 relaxed it at that spin, aiming at forces under 0.05 eV/Å. Each method was then made self-consistent at that one structure and spin, from HSE06's orbitals. To show the one k-point's error, which is probably smaller in the hybrids, PBEsol was also run on a 2×2×2 Monkhorst–Pack mesh. It leaves out the frozen core's polarisation at In, P and Si. No quadrupole coupling is given for In, as the field gradient there depends too much on the PAW file or on spin–orbit coupling. The calculation is scalar-relativistic, with no spin–orbit coupling, and so has no g shift and no orbital term. It has no vibrations either. Nuclear spins, moments and abundances are from EasySpin's table, after Stone (IAEA INDC(NDS)-0658 and 0650).", "lab_check": "For nuclei other than transition-metal guests' own, the method passed its check against 73 measured couplings of 45 centres: HSE06's median error in a coupling's size was 7%, with 65 within 30%. DD-PBE0's was 7%, r²SCAN's 10% and PBEsol's 19%. HSE06's median error in 16 measured quadrupole couplings' sizes was 8%, and 58 of 71 centres had the point group of their source's model. Signs weren't checked, and many of the measured values were read from abstracts or from others' tables. Another 8 measured centres have no finished calculation.", "known_error": "In tests in HSE06 on a few centres, the largest coupling of the atom with the most spin changed by up to 7% in a cell twice as large (5 centres, in SiC, AlN, Si₃N₄ and HfO₂), by up to 3% with a higher cutoff and finer grids (9 centres), and by under 1% when relaxed further (10). In the first two of those tests, weaker couplings changed by up to 11% and 6%. All of those were at the Γ point. For five more centres in smaller cells of InGaZnO₄, In₂O₃ and ZnO, three of them at a mean-value point, the higher cutoff and finer grids changed none by over 4%. In narrower gaps the spin reaches further, and the errors are larger: for Se⁺ in Si, in PBEsol, 512 sites on a mesh changed the nearest Si's coupling by about 20%, and a weaker one by over a factor of two. Each PAW file was tested on a few small radicals or free ions, against all-electron X2C in PySCF in the same functional, with the coupling's operator by our own code. Each isotope below has VASP's error in a for the worst test with s-like spin, and for the worst with pure p or d spin, whose a comes from polarisation alone, where there was such a test. Those errors are percentages of the all-electron HSE06 value, and a positive one lies on the side away from zero. With p or d spin, much of r²SCAN's and PBEsol's difference from HSE06 in a is this error in the core's treatment, so b and the atoms' spins compare the functionals more fairly. The field gradients weren't tested in that way. Quadrupole couplings of B, Zn, Ga, Ge and In may be somewhat off. Searching 47 defects again, with three times the random moves, found a state that was over 0.1 eV lower at 5 of their 154 stable charges (3%), all in oxides.", "definitions": "Couplings are for H = S·A·I, with the state's whole spin S, and include the sign of the isotope's magnetic moment. The isotropic part a is the contact term. The axial part b is half of the dipolar principal value of largest size, so an axial tensor has a + 2b along its axis and a − b across it. At g = 2, 28.0 MHz splits a line by 1 mT. Vzz is the electric field gradient's principal value of largest size, and η is |Vxx − Vyy|/|Vzz|. In the methods other than HSE06, b and Vzz are from the principal values whose axes lie nearest to HSE06's. An atom's spin is the net spin, in electrons, of all the space that is nearer to it than to any other atom, so a vacancy's is shared among its neighbours. The parts by angular momentum are those within its PAW sphere, which misses much of a diffuse orbital and can take in some of a neighbour's. Places are in Å from the defect's middle. They and the axes are in the Cartesian frame of the primitive cell below. A small v is a vacancy.", "notes": ["In PBEsol on the mesh a level is partly filled, or a filled one lies above an empty one, so there the state isn't a gapped ground state at this spin.", "In PBEsol the largest coupling of the atom with the most spin differs between the one k-point and the mesh by 27% of the larger, so the other methods' values may be rough too."], "structure_in_HSE06": {"in_words": "One Si lies on a 4-fold site of P, with 4 In at 2.55 to 2.65 Å.", "atoms_as_element_x_y_z_spin": ["Si 0.00 0.00 0.00 0.28", "In 1.51 -1.45 1.45 0.00", "In -1.44 1.55 1.44 0.01", "In -1.43 -1.44 -1.56 0.01", "In 1.49 1.54 -1.55 0.09"]}, "spin_on_all_atoms_by_element": {"HSE06": {"In": 0.14, "P": 0.58, "Si": 0.28}, "DD-PBE0": {"In": 0.13, "P": 0.65, "Si": 0.22}, "r²SCAN": {"In": 0.11, "P": 0.68, "Si": 0.21}, "PBEsol": {"In": 0.13, "P": 0.71, "Si": 0.15}, "PBEsol on the mesh": {"In": 0.13, "P": 0.72, "Si": 0.14}}, "isotopes": {"²⁹Si": {"I": "1/2", "γ/2π_MHz/T": -8.465, "natural_abundance_percent": 4.6832, "tests_on_radicals": {"with s-like spin": {"all_electron_a_in_HSE06_MHz": -416, "VASP's_error_percent": {"HSE06": 1, "r²SCAN": -5, "PBEsol": 2}}, "with pure p spin": {"all_electron_a_in_HSE06_MHz": -145, "VASP's_error_percent": {"HSE06": 3, "r²SCAN": -15, "PBEsol": 8}}, "VASP's_error_in_b_in_HSE06_percent": -1}}, "¹¹⁵In": {"I": "9/2", "γ/2π_MHz/T": 9.386, "Q_barn": 0.77, "natural_abundance_percent": 95.71, "tests_on_radicals": {"with s-like spin": {"all_electron_a_in_HSE06_MHz": 3007, "VASP's_error_percent": {"HSE06": -1, "r²SCAN": 1, "PBEsol": 4}}, "with pure p spin": {"all_electron_a_in_HSE06_MHz": -489, "VASP's_error_percent": {"HSE06": 8, "r²SCAN": 53, "PBEsol": 2}}, "VASP's_error_in_b_in_HSE06_percent": 2}}, "³¹P": {"I": "1/2", "γ/2π_MHz/T": 17.251, "natural_abundance_percent": 100.0, "tests_on_radicals": {"with s-like spin": {"all_electron_a_in_HSE06_MHz": 1159, "VASP's_error_percent": {"HSE06": 2, "r²SCAN": -4, "PBEsol": 3}}, "with pure p spin": {"all_electron_a_in_HSE06_MHz": 131, "VASP's_error_percent": {"HSE06": 14, "r²SCAN": -21, "PBEsol": 31}}, "VASP's_error_in_b_in_HSE06_percent": -1}}}, "about_the_shells": "No symmetry was imposed on the runs. The approximate point group has those of the crystal's operations that keep the nearby atoms within 0.07 Å (0.2 Å in a flexible network, if its bonds match), and the main spins and their couplings within 15%, in HSE06 or on a mesh if one was run. Spins and tensors are averaged over it, since the supercell and its k-point often have less symmetry than the defect. Where they split like nuclei by more than that, the group found is too low. A shell is the nuclei of one element that lie about as far from the defect's middle and whose principal values match within about 5% of the largest, by symmetry or by chance. Its values are their mean, and its place, neighbours and axis are those of one of them. Only the defect's own atoms, those with the most spin and the most strongly coupled are given, and none that lies nearly as close to the defect's image in the next cell. The values are for one frozen structure, whose spin can be gathered on fewer atoms than ESR finds. A real centre that hops or tunnels between like distortions shows their average, and one on another of the host's sites may differ.", "approximate_point_group": "Cs", "shells": [{"nucleus": "²⁹Si", "count": 1, "role": "the defect's own and the one with the most spin in HSE06", "place_Å": "0.00 0.00 0.00", "neighbours": "4 In at 2.55 to 2.65 Å", "spin_on_each_atom": {"HSE06": 0.28, "DD-PBE0": 0.22, "r²SCAN": 0.213, "PBEsol": 0.154, "PBEsol on the mesh": 0.145}, "spin_in_its_sphere_in_HSE06": {"s": 0.003, "p": 0.104, "d": 0.002}, "isotropic_a_MHz": {"HSE06": -2.45, "DD-PBE0": -3.96, "r²SCAN": -18.6}, "axial_b_MHz": {"HSE06": -33.4, "DD-PBE0": -26.3, "r²SCAN": -25.8, "PBEsol": -18.2}, "principal_values_in_HSE06_MHz": [-69.3, 31.2, 30.8], "axis_of_b_in_HSE06": "0.77 0.45 -0.45"}, {"nucleus": "¹¹⁵In", "count": 1, "caution": "Some of these results are doubtful; see the notes after them.", "place_Å": "1.49 1.54 -1.55", "from_the_nearest_atom_with_the_most_spin_Å": 2.65, "neighbours": "3 P at 2.54 to 2.56 Å and 1 Si at 2.65 Å", "spin_on_each_atom": {"HSE06": 0.09, "DD-PBE0": 0.069, "r²SCAN": 0.064, "PBEsol": 0.05, "PBEsol on the mesh": 0.041}, "spin_in_its_sphere_in_HSE06": {"s": 0.004, "p": 0.101, "d": 0.019}, "isotropic_a_MHz": {"DD-PBE0": -5.87, "PBEsol": 45.9, "PBEsol on the mesh": 25.9}, "axial_b_MHz": {"HSE06": 60.8, "DD-PBE0": 45.7, "r²SCAN": 43.6, "PBEsol": 31.4, "PBEsol on the mesh": 25.1}, "principal_values_in_HSE06_MHz": [-93.6, -91.3, 89.8], "axis_of_b_in_HSE06": "0.60 0.57 -0.57", "notes_on_the_results": {"caution": ["Between the one k-point and the mesh, PBEsol differs by over a third in this shell's largest hyperfine coupling, so every method is rough there."]}}, {"nucleus": "¹¹⁵In", "count": 1, "caution": "Some of these results are doubtful; see the notes after them.", "place_Å": "1.51 -1.45 1.45", "from_the_nearest_atom_with_the_most_spin_Å": 2.55, "neighbours": "1 Si at 2.55 Å and 3 P at 2.57 Å", "spin_on_each_atom": {"HSE06": -0.002, "DD-PBE0": -0.001, "r²SCAN": -0.002, "PBEsol": 0.001, "PBEsol on the mesh": 0.006}, "spin_in_its_sphere_in_HSE06": {"s": -0.003, "p": -0.006, "d": 0.006}, "isotropic_a_MHz": {"HSE06": -81.5, "DD-PBE0": -63.6, "r²SCAN": -55.5, "PBEsol": -43.5, "PBEsol on the mesh": -32.8}, "axial_b_MHz": {"HSE06": -1.29, "DD-PBE0": -1.21, "r²SCAN": -1.71, "PBEsol": -1.0, "PBEsol on the mesh": 2.58}, "principal_values_in_HSE06_MHz": [-84.1, -80.6, -79.7], "axis_of_b_in_HSE06": "0.70 -0.50 0.50", "notes_on_the_results": {"caution": ["Between the one k-point and the mesh, PBEsol differs by over a third in this shell's largest hyperfine coupling, so every method is rough there."]}}, {"nucleus": "¹¹⁵In", "count": 2, "place_Å": "-1.43 -1.44 -1.56", "from_the_nearest_atom_with_the_most_spin_Å": 2.56, "neighbours": "3 P at 2.55 to 2.59 Å and 1 Si at 2.56 Å", "spin_on_each_atom": {"HSE06": 0.014, "DD-PBE0": 0.012, "r²SCAN": 0.011, "PBEsol": 0.011, "PBEsol on the mesh": 0.011}, "spin_in_its_sphere_in_HSE06": {"s": -0.002, "p": 0.013, "d": 0.009}, "isotropic_a_MHz": {"HSE06": -56.5, "DD-PBE0": -41.7, "r²SCAN": -39.0, "PBEsol": -18.7, "PBEsol on the mesh": -18.2}, "axial_b_MHz": {"HSE06": 10.5, "DD-PBE0": 8.35, "r²SCAN": 7.77, "PBEsol": 6.04, "PBEsol on the mesh": 6.35}, "principal_values_in_HSE06_MHz": [-68.7, -65.2, -35.5], "axis_of_b_in_HSE06": "0.61 0.60 0.53"}, {"nucleus": "³¹P", "count": 2, "place_Å": "-2.93 0.04 2.92", "from_the_nearest_atom_with_the_most_spin_Å": 4.14, "neighbours": "4 In at 2.56 to 2.59 Å", "spin_on_each_atom": {"HSE06": 0.058, "DD-PBE0": 0.053, "r²SCAN": 0.053, "PBEsol": 0.044, "PBEsol on the mesh": 0.036}, "spin_in_its_sphere_in_HSE06": {"s": 0.002, "p": 0.034}, "isotropic_a_MHz": {"HSE06": 24.5, "DD-PBE0": 17.9, "r²SCAN": 30.4, "PBEsol": 17.6, "PBEsol on the mesh": 13.4}, "axial_b_MHz": {"HSE06": 22.0, "DD-PBE0": 20.1, "r²SCAN": 19.6, "PBEsol": 16.5, "PBEsol on the mesh": 11.5}, "principal_values_in_HSE06_MHz": [68.4, 2.86, 2.22], "axis_of_b_in_HSE06": "0.72 0.33 -0.61"}, {"nucleus": "³¹P", "count": 2, "place_Å": "2.96 0.01 -2.98", "from_the_nearest_atom_with_the_most_spin_Å": 4.2, "neighbours": "4 In at 2.56 to 2.57 Å", "spin_on_each_atom": {"HSE06": 0.059, "DD-PBE0": 0.052, "r²SCAN": 0.051, "PBEsol": 0.043, "PBEsol on the mesh": 0.035}, "spin_in_its_sphere_in_HSE06": {"s": 0.001, "p": 0.034}, "isotropic_a_MHz": {"HSE06": 17.1, "DD-PBE0": 13.0, "r²SCAN": 26.3, "PBEsol": 15.1, "PBEsol on the mesh": 11.1}, "axial_b_MHz": {"HSE06": 22.9, "DD-PBE0": 20.3, "r²SCAN": 19.4, "PBEsol": 16.2, "PBEsol on the mesh": 11.4}, "principal_values_in_HSE06_MHz": [62.9, -6.85, -4.83], "axis_of_b_in_HSE06": "0.75 0.03 -0.66"}, {"nucleus": "¹¹⁵In", "count": 2, "place_Å": "4.44 4.46 -1.50", "from_the_nearest_atom_with_the_most_spin_Å": 6.47, "neighbours": "4 P at 2.56 to 2.57 Å", "spin_on_each_atom": {"HSE06": 0.009, "DD-PBE0": 0.008, "r²SCAN": 0.007, "PBEsol": 0.007, "PBEsol on the mesh": 0.006}, "spin_in_its_sphere_in_HSE06": {"s": -0.001, "p": 0.011, "d": 0.004}, "isotropic_a_MHz": {"HSE06": -26.1, "DD-PBE0": -21.7, "r²SCAN": -19.9, "PBEsol": -8.53, "PBEsol on the mesh": -7.26}, "axial_b_MHz": {"HSE06": 7.37, "DD-PBE0": 6.54, "r²SCAN": 6.25, "PBEsol": 5.34, "PBEsol on the mesh": 4.04}, "principal_values_in_HSE06_MHz": [-33.8, -33.2, -11.4], "axis_of_b_in_HSE06": "0.62 0.56 -0.55"}, {"nucleus": "³¹P", "count": 1, "place_Å": "0.03 -2.94 2.94", "from_the_nearest_atom_with_the_most_spin_Å": 4.16, "neighbours": "4 In at 2.55 to 2.57 Å", "spin_on_each_atom": {"HSE06": 0.027, "DD-PBE0": 0.026, "r²SCAN": 0.026, "PBEsol": 0.023, "PBEsol on the mesh": 0.026}, "spin_in_its_sphere_in_HSE06": {"s": 0.001, "p": 0.016}, "isotropic_a_MHz": {"HSE06": 9.32, "DD-PBE0": 6.42, "r²SCAN": 13.0, "PBEsol": 7.02, "PBEsol on the mesh": 7.51}, "axial_b_MHz": {"HSE06": 10.7, "DD-PBE0": 10.2, "r²SCAN": 9.96, "PBEsol": 8.95, "PBEsol on the mesh": 7.82}, "principal_values_in_HSE06_MHz": [30.7, -1.43, -1.32], "axis_of_b_in_HSE06": "0.58 0.57 -0.57"}], "agreement_between_methods": {"about": "Each is against HSE06. The overlap is 1 − Σ|s − s′|/Σ(|s| + |s′|) over all atoms, and is 1 where their spins are the same. The counts and the mean are over the shells above that have a principal value of 5 MHz or more in HSE06, and the mean is of the changes' sizes, in the principal value whose axis lies nearest to that of HSE06's largest.", "DD-PBE0": {"overlap_of_the_atoms'_spins": 0.89, "shells_with_the_same_sign_of_a": "8 of 8", "same_strongest_shell": true, "mean_change_in_the_largest_principal_value_percent": 21}, "r²SCAN": {"overlap_of_the_atoms'_spins": 0.87, "shells_with_the_same_sign_of_a": "8 of 8", "same_strongest_shell": false, "mean_change_in_the_largest_principal_value_percent": 16}, "PBEsol": {"overlap_of_the_atoms'_spins": 0.76, "shells_with_the_same_sign_of_a": "7 of 8", "same_strongest_shell": true, "mean_change_in_the_largest_principal_value_percent": 48}}, "host_crystal": {"space_group": "F-43m", "primitive_cell_Å": ["2.9534 -2.9534 0.0000", "-2.9534 0.0000 -2.9533", "2.9534 2.9534 0.0000"], "supercell_matrix": [[-3, -6, -3], [-3, 0, 3], [-3, 0, -3]], "nearest_image_Å": 17.7}, "run_times": ["a rough start in PBEsol or PBEsol+U, an HSE06 relaxation, and the couplings in HSE06 and then in the three other methods, and in PBEsol on a mesh, in VASP (216 atoms): 6,306 s on 32 vCPUs (AMD EPYC)."]}